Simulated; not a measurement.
{"formula": "Sc2Hf3N4", "space_group": "P-3m1", "property": "surface energy and work function", "of": {"face": "(0 0 0 1)", "termination": "Hf, with N at 1.30 Å beneath it as cut"}, "method": {"name": "r²SCAN on a slab", "program": "dft", "known_error": "In our r²SCAN tests, work functions were 0.2 eV too low on average and up to 0.7 (37 faces of 16 crystals), and five elements' mean surface energies within 21% of measurement; compounds' are untested."}, "notes": ["The surface stress is rough: in our test on one face of a metal, it went from 0.8 to 1.9 N/m with the mesh and the thickness.", "The cut breaks 33.8 Hf–Hf (3.17 Å) bonds per nm², for the two new faces together.", "The slab is bare and stoichiometric. A learned potential (PET-OMat) chose its cut and starting positions, from which r²SCAN relaxed it. A reconstruction may have been missed, and no other thickness was tried.", "The values leave out spin–orbit coupling."], "structure": {"cell": {"a": 3.199, "c": 12.966}, "sites": [["Sc", "2d", "1/3", "2/3", 0.2038], ["Hf", "1a", 0, 0, 0], ["Hf", "2d", "1/3", "2/3", 0.5992], ["N", "2c", 0, 0, 0.3006], ["N", "2d", "1/3", "2/3", 0.9038]], "relaxed_in": "r²SCAN", "starting_structure": "a calculated one from the Alexandria database", "slab": {"atoms": 9, "thickness_A": 13.0, "surface_cell": {"a": 3.2, "b": 3.2, "gamma": 120.0}}}, "values": {"surface_energy_J_per_m2": 2.51, "work_function_eV": 4.73, "tensile_surface_stress_averaged_over_directions_N_per_m": 2.5, "outer_atoms_move_out_from_slab_middle_A": {"Hf": -0.04}}, "ground_state": {"method": "r²SCAN", "program": "dft", "energy_above_hull_meV_per_atom": 11, "magnetic_order": "none"}, "run_times": {"this_property": ["The learned potential PET-OMat, first guess at the structure, which DFT may not use (9 atoms): 13 s on 4 vCPUs (Intel Xeon).", "The learned potential PET-OMat, screening and relaxations of candidate slabs, 3 runs (at most 112 atoms): from 24 s (1 face) to 2.2 min (15 faces) on 16 vCPUs, summing to 4.2 min.", "r²SCAN relaxation in a fixed cell, 2 runs (36 k-points, cell with vacuum): 62 s (36 atoms, 7 steps) and 85 s (45 atoms, 6 steps) on 16 vCPUs (AMD EPYC).", "r²SCAN single point (45 atoms, 68 k-points, cell with vacuum): 5 s on one H100 GPU.", "r²SCAN single point, 2 runs: 41 s (36 atoms, 85 k-points, cell with vacuum) and 42 s (9 atoms, 2,040 k-points) on 16 vCPUs (AMD EPYC).", "r²SCAN single point (9 atoms, 1,904 k-points): 1.7 min on 16 vCPUs (Intel Xeon).", "r²SCAN single point, 2 runs (9 atoms): 13 s (289 k-points, cell with vacuum) and 19 s (1,445 k-points) on 4 vCPUs.", "r²SCAN relaxation in a fixed cell (9 atoms, 144 k-points, cell with vacuum, 5 steps): 11 s on 4 vCPUs (Intel Xeon 6975P-C).", "Together these used 2.7 vCPU-hours and 5 s of an H100.", "These runs were for 3 cuts of its faces together."]}}